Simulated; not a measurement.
{"formula": "NbVNi", "space_group": "Amm2", "property": "orbital make-up of the electronic states", "method": {"name": "r²SCAN, with Löwdin's projections of the states", "program": "our DFT code", "known_error": "In our tests on 61 crystals, our DFT code and VASP agreed within 0.05 eV on a centre and 1 point on a share nine times in ten, but another choice of orbitals often changes a share by 10 to 60% of itself, and typically moves a centre by 0.1 eV, or by 0.3 for an early metal's d and 0.7 for a metal's p."}, "notes": ["Our DFT code projects the states on free atoms' orbitals, made orthogonal by Löwdin's method, and our own script averages over energy, so counts and shares are approximate.", "A shell's centre is the mean energy of the middle 80% of its filled states, over all its element's atoms, and its marks are the means around their 10% and 90% points. Its count includes its share of the bonds, so a formally empty shell has one too.", "Energies are from the Fermi level, and states are counted down to −12 eV, or −17 for Nb 4d and V 3d. A shell may have gaps between its marks, so its centre is a mean and needn't be a level. Weight in a distant band can pull a mark far out, and the centre too.", "Densities of states are of both spins, and are converged to about 5%, except beside narrow peaks and in dips. Those at the Fermi level are averaged over about 0.1 eV, so beside a steep edge they take in its tail.", "The rest of the states lies in shells that aren't named, such as most elements' outer s, or in no orbital, as between the atoms. Most metals' empty p shells aren't projected on, so their neighbours' counts and shares take in part of that weight."], "caution": "The crystal's structure or ground state is in some doubt; see the notes after the results.", "structure": {"cell": {"a": 8.052, "b": 4.884, "c": 8.445}, "sites": [["Nb", "4c", 0.1957, 0, 0], ["Nb", "4c", 0.3162, 0, 0.3342], ["V", "2a", 0, 0, 0.4874], ["V", "2b", 0.5, 0, 0.814], ["V", "4d", 0, 0.2464, 0.2457], ["Ni", "4c", 0.2554, 0, 0.6589], ["Ni", "4e", 0.5, 0.2451, 0.0632]], "relaxed_in": "r²SCAN", "starting_structure": "a calculated one from the Materials Project"}, "values": {"filled_shells": {"Nb 4d": {"electrons_per_atom": 4.3, "centre_eV": -2.07, "lower_mark_eV": -4.2, "upper_mark_eV": -0.4}, "V 3d": {"electrons_per_atom": 4.0, "centre_eV": -1.78, "lower_mark_eV": -3.8, "upper_mark_eV": -0.4}, "Ni 3d": {"electrons_per_atom": 8.7, "centre_eV": -2.52, "lower_mark_eV": -3.9, "upper_mark_eV": -1.0}}, "states_at_the_fermi_level_per_eV_per_atom": 0.89, "mean_states_per_eV_per_atom_in_ranges_from_the_fermi_level": {"−1.5 to 0 eV": 1.25, "−0.3 to 0 eV": 1.13, "0 to 0.3 eV": 1.06, "0 to 1.5 eV": 0.94}, "shares_at_the_fermi_level_percent": {"Nb 4d": 35, "V 3d": 33, "Ni 3d": 24, "the rest": 7}, "states_at_the_fermi_level_per_eV_per_atom_of_its_element": {"Nb 4d": 0.94, "V 3d": 0.89, "Ni 3d": 0.64}}, "ground_state": {"method": "r²SCAN", "program": "our DFT code", "energy_above_hull_meV_per_atom": 13, "magnetic_order": "none"}, "notes_on_the_results": {"notes": ["Within 1.5 eV of the Fermi level the density of states, per eV and atom and averaged over about 0.1 eV, is highest (1.51) at the lower end of that range. Within 1.5 eV of the Fermi level it is lowest (0.58) at +1.00 eV.", "The remaining notes are on the crystal's structure and ground state.", "The crystal lies 13 meV per atom above another structure of this formula, one from our own calculations in space group Ama2."]}, "run_times": {"this_property": ["Our DFT code, r²SCAN single point with density of states (12 atoms, 405 k-points, 2,048-point k-mesh for the density of states): 83 s on 16 vCPUs (AMD EPYC)."]}}